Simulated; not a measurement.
{"formula": "CuZnF4", "space_group": "Cmmm", "property": "band gap and magnetic moments under pressure", "method": {"name": "r²SCAN, from cells of slightly less and more volume with the shape and atoms relaxed, at 0 K", "program": "dft", "known_error": "In our tests of r²SCAN on nine mostly stiff crystals without moments, the gap's dE/d ln V was on average 1.0 eV from the measured one and its dE/dP 7 meV per GPa, though a soft crystal's error per GPa can be many times that, and those tests say nothing of a magnet's slopes."}, "notes": ["The remaining notes are on the crystal's structure and ground state.", "r²SCAN can choose the wrong magnetic order, or give one to a crystal that really has none."], "caution": "Some of these results are doubtful; see the notes after them.", "values": {"gap_slope_with_pressure_meV_per_GPa": -0.7, "gap_slope_with_log_volume_eV": 0.08, "least_direct_gap_slope_with_log_volume_eV": 0.07, "log_moment_slope_with_log_volume": 0.02, "hydrostatic_bulk_modulus_GPa": 123}, "structure": {"cell": {"a": 6.562, "b": 6.396, "c": 3.232}, "sites": [["Cu", "2a", 0, 0, 0], ["Zn", "2c", 0.5, 0, 0.5], ["F", "4h", 0.2019, 0, 0.5], ["F", "4i", 0, 0.2958, 0]], "relaxed_in": "r²SCAN", "starting_structure": "a calculated one from the Open Quantum Materials Database"}, "ground_state": {"method": "r²SCAN", "program": "dft", "energy_above_hull_meV_per_atom": 24, "band_gap_eV": 0.7, "magnetic_order": "antiferromagnetic"}, "notes_on_the_results": {"notes": ["With 2% less and more volume (steps of 0.02 in ln V), and the shape and atoms relaxed, in the same magnetic order, the pressure changes by +2.56 and −2.34 GPa, which is a bulk modulus of 123 GPa. Each 1% of volume changes a by 0.38%, b by 0.36% and c by 0.26%.", "The r²SCAN gap changes by −1 meV when squeezed and by +3 meV when stretched, so dE/d ln V is 0.08 eV and dE/dP is −0.7 meV per GPa. The two sides differ, so that slope is rough.", "The gap stays direct, so the least direct gap has nearly the same slope.", "The integral of the spin density's size, which is 0.17 μB per atom, changes by −0.04% when squeezed and by +0.04% when stretched, so d ln m/d ln V is 0.02.", "Its elastic constants didn't settle whether the structure is mechanically stable, and these results are for it with its symmetry kept.", "A slope of under 1 eV in the volume is within the method's error, so even its sign is unsure.", "The remaining notes are on the crystal's structure and ground state.", "Without a U, the gap in r²SCAN of a compound with moments on an open d shell can be several times too narrow."]}, "run_times": {"this_property": ["r²SCAN relaxation in a fixed cell, 7 runs (12 atoms, 256 k-points, spin-polarised): from 9 s (1 step) to 22 s (5 steps) on 16 vCPUs, summing to 1.7 min.", "r²SCAN single point with band energies, 3 runs (12 atoms, 256 k-points, bands at 68 k-points, spin-polarised): 9 to 20 s each on 16 vCPUs, summing to 39 s.", "Together these used 37 vCPU-minutes."]}}